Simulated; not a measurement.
{"formula": "Sr2PtAgN", "space_group": "P4/mmm", "property": "orbital make-up of the electronic states", "method": {"name": "r²SCAN, with Löwdin's projections of the states", "program": "our DFT code", "known_error": "In our tests on 61 crystals, our DFT code and VASP agreed within 0.05 eV on a centre and 1 point on a share nine times in ten, but another choice of orbitals often changes a share by 10 to 60% of itself, and typically moves a centre by 0.1 eV, or by 0.3 for an early metal's d and 0.7 for a metal's p."}, "notes": ["Our DFT code projects the states on free atoms' orbitals, made orthogonal by Löwdin's method, and our own script averages over energy, so counts and shares are approximate.", "A shell's centre is the mean energy of the middle 80% of its filled states, over all its element's atoms, and its marks are the means around their 10% and 90% points. Its count includes its share of the bonds, so a formally empty shell has one too.", "What a shell has below the lowest energy that is counted, as in the 2s bands of N, O and F, is left out, so its count can be short.", "Energies are from the Fermi level, and states are counted down to −12 eV. A shell may have gaps between its marks, so its centre is a mean and needn't be a level. Weight in a distant band can pull a mark far out, and the centre too.", "Densities of states are of both spins, and are converged to about 5%, except beside narrow peaks and in dips. Those at the Fermi level are averaged over about 0.1 eV, so beside a steep edge they take in its tail.", "The rest of the states lies in shells that aren't named, such as most elements' outer s, or in no orbital, as between the atoms. Most metals' empty p shells aren't projected on, so their neighbours' counts and shares take in part of that weight.", "The empty d shell of Sr is projected on for the shares, and not for the counts.", "The d shell of Sr is wide enough to take in part of the neighbours' states, so its weight at the Fermi level can be too high.", "These states are calculated without spin–orbit coupling, which would split Pt 5d."], "structure": {"cell": {"a": 5.421, "c": 3.847}, "sites": [["Sr", "2e", 0, 0.5, 0.5], ["Pt", "1a", 0, 0, 0], ["Ag", "1c", 0.5, 0.5, 0], ["N", "1b", 0, 0, 0.5]], "relaxed_in": "r²SCAN", "starting_structure": "a calculated one from the Alexandria database"}, "values": {"filled_shells": {"Pt 5d": {"electrons_per_atom": 8.6, "centre_eV": -4.08, "lower_mark_eV": -6.4, "upper_mark_eV": -2.2}, "Ag 4d": {"electrons_per_atom": 9.9, "centre_eV": -5.14, "lower_mark_eV": -5.3, "upper_mark_eV": -4.9}, "N 2p": {"electrons_per_atom": 4.4, "centre_eV": -4.7, "lower_mark_eV": -7.6, "upper_mark_eV": -1.3}}, "states_at_the_fermi_level_per_eV_per_atom": 0.33, "mean_states_per_eV_per_atom_in_ranges_from_the_fermi_level": {"−1.5 to 0 eV": 0.27, "−0.3 to 0 eV": 0.35, "0 to 0.3 eV": 0.43, "0 to 1.5 eV": 0.54}, "shares_at_the_fermi_level_percent": {"Sr 4d": 42, "Pt 5d": 17, "N 2p": 16, "Ag 4d": 1, "the rest": 24}, "states_at_the_fermi_level_per_eV_per_atom_of_its_element": {"Sr 4d": 0.35, "Pt 5d": 0.29, "Ag 4d": 0.014, "N 2p": 0.26}}, "ground_state": {"method": "r²SCAN", "program": "our DFT code", "energy_above_hull_meV_per_atom": 75, "magnetic_order": "none"}, "notes_on_the_results": {"notes": ["Within 1.5 eV of the Fermi level the density of states, per eV and atom and averaged over about 0.1 eV, is highest (0.81) at +0.75 eV. It stays above half of that from +0.12 to +1.23 eV. Within 1.5 eV of the Fermi level it is lowest (0.17) at −1.25 eV."]}, "run_times": {"this_property": ["Our DFT code, r²SCAN single point with density of states, 2 runs (5 atoms, 441 k-points, 2,448-point k-mesh for the density of states): 22 to 23 s each on 4 vCPUs (AMD EPYC).", "Of these, the runs added for the analysis of the shells (methods run: r²SCAN) used 92 vCPU-seconds.", "Of these, the runs added for the analysis of the Fermi level (methods run: r²SCAN) used 88 vCPU-seconds.", "A calculation may also rest on runs that weren't added for it."]}}